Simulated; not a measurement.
{"formula": "CaNiRu", "space_group": "Imma", "property": "Mössbauer parameters", "of": {"nucleus": "99Ru"}, "method": {"name": "r²SCAN", "program": "dft", "known_error": "In our tests its isomer shifts missed 11 measured ones by 0.06 mm/s on average, of a range of 1.9."}, "notes": ["The parameters are for atoms at rest. Velocities are for the γ ray of 89.4 keV. The coupling is eQVzz, for the excited level's tabulated quadrupole moment Q of +231 mb (Stone, IAEA, INDC(NDS)-0833, 2021).", "The hyperfine field rests on the calculated magnetic order, leaves out its orbital and dipolar parts, which can be as large, and isn't given as a value. In our tests on two oxides, with parallel spins, it was 0.9 and 2.9 times the measured one.", "The isomer shift is against Ru metal, from the density at the nucleus by a straight line that is fitted to the measured shifts of 11 sites. Four of those are complex ions, which we calculated in salts of our own choice. We haven't compared this nucleus's calculated couplings with measured ones.", "The gradients are those of the magnetic state, whose order, uneven filling of the orbitals or slight distortion can give a site a gradient or an asymmetry that the structure's symmetry forbids."], "caution": "The crystal's structure or ground state is in some doubt; see the notes after the results.", "structure": {"cell": {"a": 4.941, "b": 5.317, "c": 7.553}, "sites": [["Ca", "4e", 0, 0.25, 0.6213], ["Ni", "4a", 0, 0, 0], ["Ru", "4c", 0.25, 0.25, 0.25]], "relaxed_in": "r²SCAN", "starting_structure": "a calculated one from the Alexandria database"}, "values": {"sites": {"Ru": {"isomer_shift_mm_per_s": 0.2, "quadrupole_coupling_mm_per_s": 0.82, "Vzz_1e21_V_per_m2": 10.6, "asymmetry": 0.16, "Vzz_axis": "at 15° to its shortest bond (to Ru)", "contact_hyperfine_field_T": null}}}, "ground_state": {"method": "r²SCAN", "program": "dft", "energy_above_hull_meV_per_atom": 36, "magnetic_order": "ferromagnetic", "kind_of_order_is_decided_in_this_method": false}, "notes_on_the_results": {"notes": ["At Ru the calculation gives a contact hyperfine field of −7.4 T, counted as positive along the crystal's net spin moment.", "By Löwdin's projections, Ru's d orbitals hold 7.45 electrons, and dxy + dx²−y² − (dxz + dyz)/2 − dz² is +0.27, with z along the axis of Vzz. These counts move charge from anions to cations, so they compare only between sites with like neighbours, and to about 0.03 electron. A positive imbalance makes Vzz more positive, but uneven p orbitals, which aren't counted, often outweigh it.", "The remaining notes are on the crystal's structure and ground state.", "The magnetic order is undecided, since the lowest states are too close to rank with confidence. DFT often gives a metal weak moments that the real one lacks, so this one's may not be real."]}, "run_times": {"this_property": ["r²SCAN single point with electric field gradients, 2 runs (6 atoms, spin-polarised): 43 s (2,000 k-points) and 88 s (4,320 k-points) on 16 vCPUs (AMD EPYC).", "r²SCAN single point (6 atoms, 10×10×10 k-mesh, spin-polarised): 27 s on 16 vCPUs (AMD EPYC).", "Together these used 42 vCPU-minutes."]}}